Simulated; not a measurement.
{"formula": "W2FePt", "space_group": "I4/mmm", "property": "magnetic ground state among collinear orders", "method": {"name": "r²SCAN", "program": "dft", "known_error": "On metals of V to Ni other than oxides and halides in our tests, it told rightly whether a magnet has a net moment or is an antiferromagnet in 82 of 96, made strong magnets' net moments 14% too large on average, and gave moments to 13 of 22 that have no magnetic order. Its competing phases and elements may have used any of our builds. Put on one zero, their energies agreed within 0.13 meV per atom in nine of ten, but about one magnetic run in fifty ended in another state."}, "notes": ["The moments are spins alone, and a site's is that within a sphere whose radius is about 0.4 of its atom's shortest bond.", "The values with spin–orbit coupling rest on a further run, with no atom moved and the spins started along c. All the others leave it out.", "r²SCAN puts the magnetic metals Cr, Fe and Co too low in energy beside many of their compounds, so one that has been made can seem unstable, most of all where that element is among its competing phases.", "Plain r²SCAN's moments in the antiferromagnetic metals that we tested were about right where the measured ones are large, but 1 to 2 μB too high where those are about 2 μB or less. Plain r²SCAN also gives moments, small or large, to many metals that have no magnetic order."], "caution": "Some of these results are doubtful; see the notes after them.", "structure": {"cell": {"a": 3.77, "c": 8.207}, "sites": [["W", "4d", 0, 0.5, 0.25], ["Fe", "2a", 0, 0, 0], ["Pt", "2b", 0, 0, 0.5]], "relaxed_in": "r²SCAN", "starting_structure": "a calculated one from the Alexandria database"}, "values": {"magnetic_order": "antiferromagnetic", "kind_of_order_is_decided_in_this_method": true, "net_moment_μB_per_formula_unit": 0.0, "site_moments_μB": {"Fe": [2.58, -2.58], "Pt": [0.04, -0.04]}, "with_spin_orbit": {"sizes_of_spin_moments_μB": {"Fe": 2.58}}, "without_it_on_the_same_k_points": {"sizes_of_spin_moments_μB": {"Fe": 2.59}}, "list_of_orders": [{"order": "the ground state's order (spins opposed in none of the Fe–Fe pairs at 3.79 Å and all at 4.85 Å)", "energy_meV_per_magnetic_atom": -120}, {"order": "spins opposed in half of the Fe–Fe pairs at 3.79 Å and half at 4.85 Å", "energy_meV_per_magnetic_atom": -25}, {"order": "parallel spins", "energy_meV_per_magnetic_atom": 0}, {"order": "spins opposed in all of the Fe–Fe pairs at 3.79 Å and half at 4.85 Å", "energy_meV_per_magnetic_atom": 101}]}, "ground_state": {"method": "r²SCAN", "program": "dft", "energy_above_hull_meV_per_atom": 169}, "notes_on_the_results": {"notes": ["By their coarse meshes of k-points, the list's energies can be several meV off.", "Spins are parallel out to 3.77 Å, and opposed in all of the Fe–Fe pairs at 4.89 Å and in none at 5.33 Å. The spins form alternating (001) layers, 4.1 Å apart.", "This is the lowest state found from nine collinear starts. The list's distances and energies, per Fe, are from rougher runs with fewer k-points, on the structure relaxed from parallel spins. With the two compared states relaxed and with the full k-points, this state lies 137 meV per Fe below parallel spins. The list leaves out the state without moments, which lies at +311."]}}